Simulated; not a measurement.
{"material": "amorphous Hf₀.₇Lu₀.₃O₁.₈₅ on monolayer MoSe₂", "family": "amorphous insulators on monolayer channels", "design": {"channel": "MoSe2", "host": "Hf", "guest": "Lu", "share": 0.3, "nitrogen": 0}, "what": "one periodic stack of amorphous Hf₀.₇Lu₀.₃O₁.₈₅ and monolayer MoSe₂, with two interfaces", "formula": "Hf28Lu12Mo12H8O78Se24", "method": "A stack is periodic, with one perfect trigonal prismatic sheet of 12 formula units between the two faces of a film of the insulator. The film was melted and quenched alone by the learned potential PET-MAD, with every mass set to 25 u, and four hydrogens on each face, which extra anions balance (two H₂O in an oxide). Restraints kept it within 21 Å, the anions apart, and each hydrogen on an anion near its face. That potential, with D3's dispersion, laid the sheet on the film and set the stack's height. Then r²SCAN+rVV10 relaxed its atoms for up to about eight steps at Γ, and r²SCAN at one other k-point lined up the sheet and the film's middle by the potentials at their atoms. The insulator's edges are medians over 6 cells of the glass alone, which PET-MAD quenched and r²SCAN relaxed. They are from PBE0 with 1/ε∞ of exact exchange, in one snapshot of PET-MAD's zero-point and 300 K vibrations. The sheet is cut from the 2H crystal, as r²SCAN+rVV10 relaxes that. Its edges are the free sheet's in HSE06, each moved as spin–orbit coupling moves r²SCAN's. The code is our DFT code, but for the crystal, the spin–orbit shifts and the glass's ε∞, which are VASP's.", "check_against_measurements": {"summary": "This method failed its check, against 20 barriers for holes by photoemission on MoS₂ and WS₂ of one or more layers. A change of insulator was 1.31 eV off (root mean square), where 0.5 was allowed and predicting no change gives 1.28. The values were 1.0 eV off, and the worst, one each of TiO₂ and ZnO, 2.5 eV. Three changes of channel on silica were 0.95 eV off, against 0.57. Six conduction edges by internal photoemission were from 0.4 eV too low to 1.4 eV too high. These figures are from before hydrogen was tethered to the anions in the melt. The channel's gap, which the barrier for electrons subtracts, is unchecked, as are the density, the permittivity and the bonds.", "properties": {}}, "caveats": ["The barriers rest on the dipoles of the film's faces, which the potential and the assumed amount of hydrogen set, and the standard errors leave that out. The potential feels no long-range field, and nothing keeps a film unpolarised. So a stack's barriers are for the film's middle, between faces whose own can differ by 2 eV. An insulator that is grown on a sheet may meet it quite differently, and its screening of the sheet's gap isn't included.", "A stack has a gap if r²SCAN gives it over 0.3 eV at its one k-point. The others are averaged in, and the mean is unsound if they are the majority.", "By our own rule, a cell is partly crystallised if its cations' strongest Bragg peak is over half a perfect crystal's. Glassy ones have 0.15 to 0.4 of it, and some lie between.", "The hybrid's gaps of these glasses can miss those of real films by about 2 eV either way. Silica's is 9.9 eV against a measured 8.9 (Afanas'ev and Stesmans, 2000).", "The quick quench leaves defects in some films, such as molecules of water, or silicon with under four anions."], "this_stack": {"electron_barrier_ev": 2.113, "hole_barrier_ev": 2.189, "r2scan_gap_at_one_k_point_ev": 2.003}, "mean_of_all_stacks": {"electron_barrier_ev": 2.2, "hole_barrier_ev": 2.101, "percent_with_a_gap": 100.0}, "partly_crystallised": false, "strongest_bragg_peak_of_the_cations": 0.314, "closest_pair_across_without_hydrogen": {"atoms": "Se–O", "angstrom": 2.97}, "hydrogens_on_no_anion": 0, "oxygens_with_two_or_more_hydrogens": 0, "quench_ps": 14.4, "structure_from_learned_potential": {"lattice_angstrom": [[11.46, 0.0, 0.0], [-5.73, 9.924, 0.0], [0.0, 0.0, 22.901]], "sites_fractional": [["Mo", 0.1653, 0.6834, 0.0659], ["Se", 0.8342, 0.3504, 0.9953], ["Se", 0.8319, 0.3483, 0.1387], ["Mo", 0.3329, 0.0158, 0.0656], ["Se", 0.9986, 0.6828, 0.9939], ["Se", 0.0002, 0.6834, 0.1392], ["Mo", 0.1648, 0.1813, 0.0665], ["Se", 0.8328, 0.8486, 0.9933], ["Se", 0.8313, 0.8485, 0.1384], ["Mo", 0.3329, 0.5161, 0.0655], ["Se", 0.999, 0.1813, 0.9948], ["Se", 0.9965, 0.1822, 0.1374], ["Mo", 0.5006, 0.8486, 0.064], ["Se", 0.1654, 0.5172, 0.9942], ["Se", 0.1668, 0.5172, 0.1383], ["Mo", 0.4998, 0.349, 0.0661], ["Se", 0.1649, 0.015, 0.9938], ["Se", 0.1663, 0.015, 0.1384], ["Mo", 0.6665, 0.6824, 0.0656], ["Se", 0.3316, 0.3473, 0.9944], ["Se", 0.3324, 0.3499, 0.138], ["Mo", 0.8306, 0.014, 0.0656], ["Se", 0.4995, 0.6803, 0.9922], ["Se", 0.4992, 0.683, 0.1373], ["Mo", 0.6655, 0.1815, 0.066], ["Se", 0.3318, 0.8493, 0.9927], ["Se", 0.3359, 0.8494, 0.1359], ["Mo", 0.8338, 0.5172, 0.0671], ["Se", 0.4988, 0.1822, 0.9937], ["Se", 0.4994, 0.1822, 0.138], ["Mo", 0.9981, 0.8483, 0.0664], ["Se", 0.6681, 0.5148, 0.9945], ["Se", 0.6653, 0.5159, 0.1387], ["Mo", 0.9994, 0.3495, 0.0663], ["Se", 0.6661, 0.0166, 0.9925], ["Se", 0.664, 0.0139, 0.1377], ["Hf", 0.7928, 0.6842, 0.6011], ["O", 0.3113, 0.9692, 0.5144], ["O", 0.0531, 0.3919, 0.6225], ["Hf", 0.8126, 0.4844, 0.4961], ["Hf", 0.9842, 0.5299, 0.6204], ["O", 0.8193, 0.4881, 0.7768], ["Hf", 0.5888, 0.6154, 0.4842], ["O", 0.0613, 0.1273, 0.2597], ["Lu", 0.5495, 0.1081, 0.5205], ["Lu", 0.6799, 0.1184, 0.8076], ["O", 0.6046, 0.037, 0.7138], ["Hf", 0.7531, 0.9505, 0.5534], ["O", 0.7402, 0.7671, 0.5306], ["O", 0.9405, 0.6516, 0.5552], ["O", 0.7165, 0.0454, 0.3465], ["O", 0.4997, 0.4151, 0.8766], ["Lu", 0.1336, 0.8437, 0.7002], ["O", 0.9473, 0.6946, 0.318], ["Hf", 0.5298, 0.5997, 0.7211], ["O", 0.7658, 0.9595, 0.461], ["O", 0.7008, 0.7301, 0.3189], ["O", 0.9948, 0.9148, 0.7101], ["O", 0.8705, 0.1194, 0.629], ["O", 0.836, 0.368, 0.6753], ["Hf", 0.0319, 0.5677, 0.7749], ["O", 0.1417, 0.2781, 0.3575], ["O", 0.8687, 0.6031, 0.661], ["Hf", 0.8949, 0.8176, 0.7844], ["O", 0.5196, 0.9213, 0.8265], ["Lu", 0.2848, 0.2578, 0.7059], ["O", 0.6685, 0.5136, 0.5504], ["O", 0.5947, 0.8904, 0.6053], ["Hf", 0.2264, 0.3153, 0.443], ["O", 0.6749, 0.2936, 0.4663], ["O", 0.7533, 0.1289, 0.5313], ["O", 0.3824, 0.453, 0.672], ["Hf", 0.9604, 0.2629, 0.5515], ["O", 0.8178, 0.8679, 0.6269], ["Lu", 0.9362, 0.1649, 0.3219], ["O", 0.852, 0.1619, 0.8647], ["O", 0.4309, 0.4147, 0.4675], ["O", 0.3123, 0.8765, 0.3853], ["O", 0.2089, 0.6606, 0.8154], ["O", 0.7137, 0.772, 0.7451], ["O", 0.9197, 0.0105, 0.3757], ["O", 0.1546, 0.3501, 0.878], ["Hf", 0.7738, 0.6249, 0.3588], ["Hf", 0.5379, 0.3379, 0.4121], ["Lu", 0.0201, 0.046, 0.6359], ["O", 0.1314, 0.8873, 0.5998], ["O", 0.3842, 0.2575, 0.2666], ["Lu", 0.7096, 0.9338, 0.6923], ["Lu", 0.7726, 0.1555, 0.4334], ["Hf", 0.141, 0.7917, 0.3277], ["O", 0.9769, 0.2947, 0.4634], ["O", 0.0758, 0.5691, 0.4934], ["O", 0.0978, 0.6267, 0.6956], ["O", 0.8966, 0.5303, 0.4164], ["Hf", 0.6886, 0.8514, 0.3756], ["Lu", 0.4001, 0.8183, 0.6364], ["O", 0.0802, 0.2006, 0.706], ["O", 0.2863, 0.0653, 0.6916], ["Hf", 0.2234, 0.1735, 0.3158], ["O", 0.9601, 0.0576, 0.5394], ["Hf", 0.0313, 0.4688, 0.4092], ["O", 0.1401, 0.1144, 0.4581], ["O", 0.5604, 0.0113, 0.4431], ["O", 0.474, 0.0433, 0.2719], ["O", 0.4935, 0.8188, 0.3447], ["O", 0.2188, 0.8213, 0.2511], ["O", 0.5278, 0.2885, 0.658], ["O", 0.8696, 0.388, 0.5562], ["O", 0.165, 0.6294, 0.3597], ["O", 0.3393, 0.8751, 0.7197], ["O", 0.9628, 0.9774, 0.8294], ["O", 0.4432, 0.2222, 0.5387], ["Lu", 0.2714, 0.0335, 0.429], ["O", 0.1745, 0.9879, 0.3412], ["Hf", 0.5143, 0.0065, 0.3526], ["O", 0.5739, 0.4636, 0.7593], ["O", 0.2383, 0.1989, 0.6112], ["O", 0.6804, 0.2781, 0.8705], ["Hf", 0.6539, 0.4251, 0.8313], ["Hf", 0.3502, 0.7155, 0.4058], ["O", 0.7983, 0.7677, 0.4208], ["Hf", 0.7028, 0.4344, 0.6994], ["Hf", 0.39, 0.7715, 0.7816], ["O", 0.5277, 0.7043, 0.4284], ["O", 0.6364, 0.5685, 0.6544], ["Hf", 0.1447, 0.774, 0.5205], ["Hf", 0.347, 0.4277, 0.8471], ["O", 0.4779, 0.1477, 0.3882], ["Lu", 0.4573, 0.4007, 0.5888], ["O", 0.48, 0.7481, 0.7047], ["O", 0.3247, 0.7494, 0.4893], ["O", 0.8372, 0.1104, 0.7516], ["O", 0.3342, 0.2481, 0.3901], ["Hf", 0.3052, 0.0726, 0.5905], ["Lu", 0.0204, 0.1789, 0.8114], ["Hf", 0.4825, 0.1069, 0.7017], ["O", 0.1743, 0.3566, 0.5284], ["O", 0.2063, 0.6719, 0.5907], ["O", 0.5925, 0.2449, 0.7655], ["Hf", 0.9486, 0.9521, 0.455], ["O", 0.4399, 0.5835, 0.5481], ["O", 0.2588, 0.275, 0.7971], ["O", 0.0284, 0.7499, 0.7806], ["O", 0.9041, 0.3118, 0.3604], ["O", 0.2447, 0.5122, 0.4357], ["O", 0.0157, 0.3809, 0.7693], ["O", 0.7702, 0.6385, 0.8485], ["O", 0.4197, 0.5933, 0.7977], ["Hf", 0.9445, 0.2708, 0.6956], ["O", 0.0699, 0.8517, 0.4613], ["Hf", 0.2551, 0.5618, 0.5287], ["O", 0.6839, 0.5273, 0.4426], ["O", 0.4518, 0.0284, 0.6153], ["O", 0.6181, 0.4348, 0.3398], ["H", 0.4711, 0.3269, 0.2819], ["H", 0.4578, 0.1166, 0.263], ["H", 0.3127, 0.8943, 0.2491], ["H", 0.0326, 0.0565, 0.2311], ["H", 0.7305, 0.6648, 0.8793], ["H", 0.8404, 0.1286, 0.904], ["H", 0.1152, 0.3903, 0.9019], ["H", 0.7279, 0.2896, 0.9069]]}, "structure_after_r2scan": {"lattice_angstrom": [[11.46, 0.0, 0.0], [-5.73, 9.924, 0.0], [0.0, 0.0, 22.901]], "sites_fractional": [["Mo", 0.1851, 0.7473, 0.0678], ["Se", 0.8534, 0.4147, 0.9968], ["Se", 0.8517, 0.4148, 0.1417], ["Mo", 0.3534, 0.0811, 0.0676], ["Se", 0.0182, 0.7475, 0.9953], ["Se", 0.0195, 0.7476, 0.1409], ["Mo", 0.1853, 0.247, 0.0692], ["Se", 0.8512, 0.9134, 0.9963], ["Se", 0.8522, 0.9125, 0.1415], ["Mo", 0.3519, 0.5809, 0.0687], ["Se", 0.0168, 0.2462, 0.9983], ["Se", 0.0184, 0.2483, 0.1419], ["Mo", 0.5188, 0.9131, 0.068], ["Se", 0.185, 0.5797, 0.9958], ["Se", 0.1862, 0.5826, 0.1415], ["Mo", 0.5192, 0.4136, 0.0686], ["Se", 0.1854, 0.0814, 0.9954], ["Se", 0.1876, 0.0798, 0.1405], ["Mo", 0.6847, 0.7464, 0.069], ["Se", 0.352, 0.4141, 0.9965], ["Se", 0.3525, 0.4142, 0.1414], ["Mo", 0.8509, 0.0797, 0.0697], ["Se", 0.5188, 0.7462, 0.9957], ["Se", 0.5182, 0.7472, 0.1415], ["Mo", 0.6855, 0.247, 0.0689], ["Se", 0.3525, 0.9137, 0.9948], ["Se", 0.3529, 0.9142, 0.1391], ["Mo", 0.8523, 0.5817, 0.0686], ["Se", 0.5203, 0.2478, 0.9958], ["Se", 0.5191, 0.2467, 0.1411], ["Mo", 0.0192, 0.9138, 0.0681], ["Se", 0.6851, 0.5807, 0.9962], ["Se", 0.6853, 0.5801, 0.1417], ["Mo", 0.0192, 0.415, 0.0695], ["Se", 0.6853, 0.0801, 0.9965], ["Se", 0.6837, 0.0794, 0.1419], ["Hf", 0.7916, 0.6695, 0.6002], ["O", 0.2987, 0.9447, 0.5146], ["O", 0.0503, 0.3675, 0.6229], ["Hf", 0.7918, 0.4613, 0.4975], ["Hf", 0.9869, 0.5106, 0.6188], ["O", 0.8021, 0.4526, 0.7718], ["Hf", 0.5939, 0.6105, 0.4827], ["O", 0.0458, 0.1052, 0.2585], ["Lu", 0.5417, 0.087, 0.5215], ["Lu", 0.6729, 0.0893, 0.81], ["O", 0.6019, 0.0221, 0.7145], ["Hf", 0.7498, 0.9368, 0.5545], ["O", 0.7548, 0.7619, 0.5271], ["O", 0.9322, 0.6304, 0.5518], ["O", 0.7089, 0.0359, 0.3463], ["O", 0.4945, 0.3876, 0.8771], ["Lu", 0.1209, 0.816, 0.6999], ["O", 0.9399, 0.6761, 0.3202], ["Hf", 0.5256, 0.5769, 0.7194], ["O", 0.7556, 0.9444, 0.4614], ["O", 0.6976, 0.722, 0.3141], ["O", 0.9818, 0.8864, 0.711], ["O", 0.8649, 0.0972, 0.6294], ["O", 0.8344, 0.3507, 0.6701], ["Hf", 0.0232, 0.541, 0.7743], ["O", 0.1293, 0.2618, 0.3544], ["O", 0.8787, 0.5917, 0.6573], ["Hf", 0.8826, 0.7896, 0.7855], ["O", 0.5153, 0.8899, 0.8255], ["Lu", 0.2897, 0.2439, 0.7034], ["O", 0.6582, 0.5035, 0.5506], ["O", 0.5899, 0.8766, 0.6046], ["Hf", 0.2135, 0.3006, 0.4399], ["O", 0.6602, 0.2741, 0.469], ["O", 0.7548, 0.1196, 0.5323], ["O", 0.387, 0.4363, 0.664], ["Hf", 0.9653, 0.2445, 0.551], ["O", 0.8087, 0.849, 0.627], ["Lu", 0.9246, 0.1521, 0.3196], ["O", 0.8497, 0.1312, 0.8655], ["O", 0.4256, 0.4006, 0.4682], ["O", 0.3049, 0.8616, 0.3873], ["O", 0.1995, 0.6333, 0.8147], ["O", 0.7031, 0.7517, 0.7481], ["O", 0.9089, 0.999, 0.3753], ["O", 0.154, 0.3249, 0.8761], ["Hf", 0.762, 0.6123, 0.3551], ["Hf", 0.5267, 0.3243, 0.4111], ["Lu", 0.0148, 0.0224, 0.6387], ["O", 0.1125, 0.8698, 0.5999], ["O", 0.3706, 0.2408, 0.2654], ["Lu", 0.7013, 0.9107, 0.6934], ["Lu", 0.7729, 0.1435, 0.4345], ["Hf", 0.135, 0.7773, 0.3291], ["O", 0.9953, 0.2798, 0.4631], ["O", 0.1052, 0.5852, 0.4855], ["O", 0.0965, 0.6018, 0.6959], ["O", 0.8928, 0.5097, 0.4236], ["Hf", 0.6817, 0.8386, 0.3726], ["Lu", 0.3941, 0.799, 0.636], ["O", 0.0781, 0.1823, 0.706], ["O", 0.2736, 0.0423, 0.6902], ["Hf", 0.21, 0.1559, 0.3147], ["O", 0.9572, 0.0458, 0.5392], ["Hf", 0.0314, 0.4586, 0.4096], ["O", 0.1298, 0.0999, 0.456], ["O", 0.5601, 0.0064, 0.442], ["O", 0.4633, 0.034, 0.2733], ["O", 0.4887, 0.8093, 0.3433], ["O", 0.2159, 0.8073, 0.253], ["O", 0.5332, 0.2593, 0.6647], ["O", 0.8909, 0.3836, 0.5473], ["O", 0.1577, 0.6145, 0.3581], ["O", 0.3304, 0.851, 0.7206], ["O", 0.958, 0.9516, 0.8292], ["O", 0.4245, 0.1969, 0.5367], ["Lu", 0.2635, 0.0214, 0.43], ["O", 0.1667, 0.9734, 0.3421], ["Hf", 0.5075, 0.996, 0.3537], ["O", 0.5563, 0.4295, 0.7565], ["O", 0.2268, 0.1762, 0.6102], ["O", 0.6965, 0.262, 0.8709], ["Hf", 0.6361, 0.3828, 0.8278], ["Hf", 0.3483, 0.7016, 0.4041], ["O", 0.7874, 0.7528, 0.4175], ["Hf", 0.7035, 0.4233, 0.6942], ["Hf", 0.3813, 0.743, 0.7809], ["O", 0.5256, 0.6835, 0.422], ["O", 0.6542, 0.5656, 0.6611], ["Hf", 0.1243, 0.7591, 0.5191], ["Hf", 0.3449, 0.4016, 0.8448], ["O", 0.4655, 0.1341, 0.3886], ["Lu", 0.3946, 0.3684, 0.5692], ["O", 0.474, 0.726, 0.7034], ["O", 0.3638, 0.7451, 0.4879], ["O", 0.8316, 0.0846, 0.7514], ["O", 0.3241, 0.2382, 0.3881], ["Hf", 0.296, 0.0485, 0.5913], ["Lu", 0.0172, 0.1534, 0.8087], ["Hf", 0.4704, 0.0812, 0.7072], ["O", 0.1973, 0.3522, 0.5308], ["O", 0.2019, 0.6569, 0.5883], ["O", 0.5512, 0.1925, 0.7805], ["Hf", 0.9376, 0.9371, 0.4545], ["O", 0.4464, 0.5823, 0.5453], ["O", 0.2557, 0.2496, 0.7947], ["O", 0.0142, 0.7184, 0.7791], ["O", 0.897, 0.2974, 0.364], ["O", 0.2436, 0.4983, 0.4325], ["O", 0.0019, 0.3528, 0.7694], ["O", 0.7589, 0.6035, 0.8447], ["O", 0.4114, 0.5667, 0.7957], ["Hf", 0.9357, 0.2468, 0.6948], ["O", 0.0566, 0.8381, 0.4597], ["Hf", 0.2636, 0.5627, 0.5245], ["O", 0.6781, 0.5135, 0.44], ["O", 0.4396, 0.0044, 0.616], ["O", 0.6068, 0.4208, 0.3384], ["H", 0.4575, 0.3128, 0.2795], ["H", 0.448, 0.1078, 0.264], ["H", 0.3087, 0.8846, 0.2517], ["H", 0.0092, 0.0271, 0.2335], ["H", 0.7211, 0.6262, 0.8776], ["H", 0.8377, 0.0865, 0.9024], ["H", 0.1139, 0.3627, 0.901], ["H", 0.7652, 0.2852, 0.9001]]}, "definitions": "The barrier for holes is the channel's valence edge less the insulator's, and that for electrons is the insulator's conduction edge less the channel's. By our own rule, the glass's valence edge passes over one filled level for every 20 anions, which in oxides usually puts it 0.2 to 0.7 eV under the highest, and with nitrogen can put it further. Its conduction edge passes over up to as many empty levels that are spread over fewer than ten atoms.", "run_times": ["r²SCAN and HSE06 on the channel in our DFT code, 2 runs (3 to 12 atoms): 10 to 58 s each on 16 vCPUs (AMD EPYC).", "melt, quench and vibrations of the glass with PET-MAD, 6 runs (97 atoms): 1,562 to 2,015 s each on 4 vCPUs (AMD EPYC).", "r²SCAN relaxation of the glass in our DFT code, 6 runs (97 atoms): 125 to 621 s each on 16 vCPUs (AMD EPYC, Intel Xeon).", "levels of the glass in our DFT code, once with HSE06 and twice with dielectric-dependent PBE0, 6 runs (97 atoms): 399 to 731 s each on 16 vCPUs (AMD EPYC, Intel Xeon).", "melt and quench of the film with PET-MAD, 16 runs (126 atoms): 710 to 1,511 s each on 4 vCPUs (AMD EPYC, Intel Xeon).", "relaxation of the sheet on the film with PET-MAD and D3, 16 runs (162 atoms): 271 to 607 s each on 4 vCPUs (AMD EPYC, Intel Xeon).", "r²SCAN+rVV10 relaxation of the stack in our DFT code, 16 runs (162 atoms): 100 to 324 s each on 16 vCPUs (AMD EPYC, Intel Xeon)."]}